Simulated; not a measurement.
{"formula": "In2WO6", "space_group": "P2_12_12_1", "property": "electric field gradients and quadrupole couplings", "method": {"name": "r²SCAN", "program": "dft", "known_error": "In our tests on 74 crystals, 83 quadrupole couplings of various elements lay typically 10% from the measured ones, and within 25% four times in five, though small ones can be far off."}, "notes": ["The gradients are for atoms at rest. Vzz is the tensor's principal value of largest size. A coupling is the size of eQVzz/h, for the isotope's tabulated quadrupole moment Q (Stone, IAEA, INDC(NDS)-0833, 2021). A site's number counts its element's sites in the structure's order.", "Spin–orbit coupling is left out, which can move the gradients at and beside In and W. In our tests it moved some heavy elements' by next to nothing, and Bi's in Bi₂Se₃ by over half.", "We haven't compared a gradient at W with measurement, so the known error doesn't cover it.", "The remaining notes are on the crystal's structure and ground state.", "In a wide-gap oxide of Ti, V, Nb, Ta, Mo or W, the gap in r²SCAN is typically 0 to 15% below the measured edge of absorption, by our tests."], "caution": "Some of these results are doubtful; see the notes after them.", "structure": {"cell": {"a": 4.828, "b": 8.878, "c": 10.363}, "sites": [["In", "4a", -0.0041, 0.1851, 0.3491], ["In", "4a", 0.0015, 0.6425, 0.5953], ["W", "4a", 0.001, 0.5048, 0.873], ["O", "4a", 0.2216, 0.8436, 0.5556], ["O", "4a", 0.2212, 0.9917, 0.7809], ["O", "4a", 0.2121, 0.5196, 0.0308], ["O", "4a", 0.2293, 0.6432, 0.784], ["O", "4a", 0.2243, 0.1534, 0.5491], ["O", "4a", 0.2684, 0.6629, 0.3168]], "relaxed_in": "r²SCAN", "starting_structure": "a calculated one from the Materials Project"}, "values": {"sites": {"In1": {"Vzz_1e21_V_per_m2": -4.08, "asymmetry": 0.57, "Vzz_axis": "towards a neighbouring O", "isotope": "115In", "quadrupole_coupling_size_MHz": 76.2, "highest_NQR_line_MHz": 12.4}, "In2": {"Vzz_1e21_V_per_m2": 3.93, "asymmetry": 0.28, "Vzz_axis": "at 63° to its shortest bond (to O)", "isotope": "115In", "quadrupole_coupling_size_MHz": 73.3, "highest_NQR_line_MHz": 12.1}, "W": {"Vzz_1e21_V_per_m2": 7.61, "asymmetry": 0.66}, "O1": {"Vzz_1e21_V_per_m2": -4.65, "asymmetry": 0.53, "isotope": "17O", "quadrupole_coupling_size_MHz": 2.88, "highest_NQR_line_MHz": 0.823}, "O2": {"Vzz_1e21_V_per_m2": -3.93, "asymmetry": 0.82, "isotope": "17O", "quadrupole_coupling_size_MHz": 2.43, "highest_NQR_line_MHz": 0.663}, "O3": {"Vzz_1e21_V_per_m2": -4.01, "asymmetry": 0.55, "isotope": "17O", "quadrupole_coupling_size_MHz": 2.48, "highest_NQR_line_MHz": 0.707}, "O4": {"Vzz_1e21_V_per_m2": 5.02, "asymmetry": 0.66, "isotope": "17O", "quadrupole_coupling_size_MHz": 3.11, "highest_NQR_line_MHz": 0.87}, "O5": {"Vzz_1e21_V_per_m2": 3.66, "asymmetry": 0.72, "isotope": "17O", "quadrupole_coupling_size_MHz": 2.26, "highest_NQR_line_MHz": 0.627}, "O6": {"Vzz_1e21_V_per_m2": 4.83, "asymmetry": 0.72, "isotope": "17O", "quadrupole_coupling_size_MHz": 2.99, "highest_NQR_line_MHz": 0.828}}}, "ground_state": {"method": "r²SCAN", "program": "dft", "energy_above_hull_meV_per_atom": 15, "magnetic_order": "none"}, "notes_on_the_results": {"notes": ["By Löwdin's projections, In1's p orbital along the axis of Vzz holds 0.37 electrons, and the two across it 0.37 each on average; In2's p orbital along the axis of Vzz holds 0.38 electrons, and the two across it 0.38 each on average. These counts move charge from anions to cations, so they compare only between sites with like neighbours, and to about 0.03 electron. In our tests an imbalance of under 0.2 electron followed the gradient poorly.", "Where the asymmetry is near 1, Vzz's sign and axis say little.", "The remaining notes are on the crystal's structure and ground state.", "The crystal lies 15 meV per atom above another structure of this formula, one built by analogy with a form of Fe₂WO₆, in space group Pbcn."]}, "run_times": {"this_property": ["r²SCAN single point with electric field gradients (36 atoms, 96 k-points): 22 s on 16 vCPUs (AMD EPYC).", "r²SCAN single point (36 atoms, 96 k-points): 37 s on 16 vCPUs (AMD EPYC).", "Together these used 16 vCPU-minutes."]}}